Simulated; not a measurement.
{"defect": "Ti in place of Ga", "place": "0.5 Å into the amorphous InGa₃Zn₂O₈ from interface 2, amorphous InGa₃Zn₂O₈ over amorphous HfO₂", "stack": "amorphous HfO₂ on amorphous InGa₃Zn₂O₈", "series": ["an impurity on one Ga site of amorphous InGa₃Zn₂O₈ (at atom Ga31) in a stack of amorphous HfO₂ on amorphous InGa₃Zn₂O₈, by its element"], "model": "The clean cell has 260 atoms and is 11.0 × 11.0 Å in the plane. It repeats 14 Å of amorphous InGa₃Zn₂O₈ and 12 Å of amorphous HfO₂, with no vacuum. The periodic stack has 14 Å of amorphous InGa₃Zn₂O₈ and 12 Å of amorphous HfO₂, with two abrupt interfaces and no hydrogen. Both glasses were melted and quenched together, with walls to keep their cations from mixing, on the learned potential NEP89, and then annealed on the learned potential PET-MAD, while a restraint kept the layers from polarising along the normal. This one was chosen from 8 that r²SCAN relaxed, by their energies, gaps, built-in fields and odd coordinations. It was quenched as InGaZnO₄, and Ga then replaced half of the In, evenly in depth and on the sites with fewer neighbours. r²SCAN aged it by keeping whichever of 601 local disturbances lowered it, and relaxed its atoms and its period at a fixed area. The glass rearranged on that replacement, with atoms moving by up to 2.3 Å, so a site may have other neighbours than in the InGaZnO₄ stack. It is one model of many possible local structures.", "method": "Plane-wave PAW DFT in our DFT code, with waves that fade out about a cutoff of 510 eV and end at 561, the one k-point (¼, ¼, ¼) and 0.01 eV of Gaussian smearing. The meta-GGA r²SCAN and the screened hybrid HSE06 each relaxed all the atoms, at a fixed lattice. The learned potential PET-MAD, which knows no charge, relaxed 46 starts near this site and proposed 22 forms. Rough neutral single points, and then the relaxed states' orbitals, suggested which charges could be stable with the Fermi level between about -0.2 and 4.4 eV on HSE06's scale below. No charge past ±4 was tried, nor past ±2 in a cell that differs from the clean one only by an O atom or an added H. r²SCAN relaxed the likeliest forms, and some that were built by rule, with the charge +1 or 0. In each charge that it held, it also relaxed any new form among the lowest two that another learned potential found from those forms and 32 or more distortions. That search had two rounds, whose starts and forms are counted together, repeats included. The second had more and other distortions, and handed up to twice as many forms to r²SCAN. HSE06 relaxed the lowest of them and further starts, with the charge +1, 0 or −1. Each charge's lowest state was then solved again, in every functional, with a free spin and a search for lower electronic states. A charge counts only if it stays at the defect. Its periodic images are removed by this study's own solution of Komsa and Pasquarello's model, with a Gaussian charge and a fitted dipole between layers of calculated permittivity, lined up at the far atoms. As a check, HSE06 relaxed each state again in a cell of twice the area, without that search. A layer's band edges are calculated apart, in the same functional on a k-mesh, and lined up by the potential at its inner atoms. They are the bulk material's, and lack a thin layer's confinement, though a monolayer's are those of the lone sheet. A crystal's have r²SCAN's shift from spin–orbit coupling, which nothing else has, and a glass's lie in the tails of its bands. No energy has vibrations or temperature.", "known_errors": "Against 10 measured levels of dangling bonds at Si and SiC under SiO₂, HSE06 was 0.58 eV off on average (28% of the gap). That failed our check, as it did no better between like cases than predicting no change. On Si its +1/0 levels were on average 0.31 eV too low (28%), and its 0/−1 levels 0.13 eV too high (12%). On SiC those of a C adatom over a second-layer C, which may not be the measured centre, were 2.01 eV too high (62%). Against 46 measured levels of main-group defects in bulk crystals, placed in the middle of such stacks' channels, HSE06 gave a value for 43, and was 0.13 eV off on average (7% of the gap). That missed our marks, but beat predicting no change between like cases. Against 24 measured levels of transition metals placed likewise, HSE06 was 0.18 eV off on average (13% of the gap). That passed our check. Against 9 measured levels in insulators, which are less surely assigned, HSE06 gave a value for 7, and was 0.54 eV off on average (8% of the insulator's calculated gap), mostly too low. That missed our marks, but beat predicting no change between like cases. Against 36 measured valence offsets at insulators, HSE06 was 0.73 eV off on average (36% of their size), mostly too low. That missed our marks, but beat predicting no change between like cases. HSE06's isotropic hyperfine couplings were a median of 22% from 9 measured ones. That missed our marks, but beat predicting no change between like cases. A 4×4 k-mesh moved r²SCAN's formation energies of seven defects by up to 0.03 eV (about 1%) in a stack on Si that is 12 Å wide, and a Si vacancy's by 0.18 eV (about 5%) in one of 11 Å. The search for forms had one round unless the method says two, and it can miss a lower one, above all in a glass. After one round, a harder search put some charge over 0.1 eV lower in r²SCAN in 18 of 70 random defects, by 0.55 eV on average (19% of those formation energies) and up to 1.3. After two, a third round did so in 8 of 50 others, by 0.47 eV on average (23% of those formation energies) and up to 1.0. A state with fewer than two unpaired electrons had our DFT code's light search for lower electronic states, and its standard one lowered none of 180 such states. In 139 defects, VASP's r²SCAN levels on the same structures differed by 0.02 eV on average (0.8% of the first layer's HSE06 gap).", "notes": ["In HSE06's charge +1 and 0 the stack has rebonded well beyond the defect, and an atom over 5 Å away has moved by over 1 Å. Its energy and levels include that rearrangement.", "In HSE06's charge +1 and 0 the atoms that have moved or rebonded reach nearly or right across the cell, so that form may need its own periodic images. ", "A level within about 1 eV of an edge of amorphous InGa₃Zn₂O₈ may be that of a carrier which the glass traps by itself, beside the defect.", "In HSE06 the valence band of amorphous HfO₂ reaches into the gap of amorphous InGa₃Zn₂O₈, to 0.08 eV, so a level or a Fermi level under that lies in that band.", "At a level outside the gap of amorphous InGa₃Zn₂O₈, one of the two charges would in time give its carrier to those bands. It stays at the defect here, since this thin cell's gap is wider or its own atoms hold it."], "conventions": "Edges, levels and orbitals count from each functional's own valence edge of amorphous InGa₃Zn₂O₈, where that layer comes nearest to the defect. A formation energy has the Fermi level there, and exchanges atoms with hcp Ti and α-Ga. A solid element has its r²SCAN structure, a dense k-mesh, and no spin unless it's Cr, Mn, Fe, Co or Ni. A hybrid's energy for a metal is a doubtful zero, as the program often warned there of an unstable state, and its search lowered Co and Ni by 0.1 to 0.3 eV an atom. Atoms keep their numbers in the clean stack. The near atoms' places count from the defect's centre, with z across the layers. Each is at its periodic image nearest that, so a bond may cross the cell's edge. An IAO charge is an atom's charge in our DFT code's intrinsic atomic orbitals. A distortion includes any shift of whole layers against each other, which so small a cell can exaggerate.", "the_site_in_the_clean_stack_in_HSE06": {"atoms": [{"atom": "Ga31", "bonds_angstrom": ["O 1.819", "O 1.852", "O 1.877", "O 1.899"], "bond_angles_degrees": [87.9, 105.3, 109.9, 112.6, 117.7, 122.5], "iao_charge": 1.08}]}, "band_edges_eV": {"HSE06": {"amorphous InGa₃Zn₂O₈": {"valence": 0.0, "conduction": 2.86}, "amorphous HfO₂": {"valence": 0.08, "conduction": 5.63}}, "HISS": {"amorphous InGa₃Zn₂O₈": {"valence": 0.0, "conduction": 3.81}, "amorphous HfO₂": {"valence": 0.15, "conduction": 6.5}}, "TASK": {"amorphous InGa₃Zn₂O₈": {"valence": 0.0, "conduction": 2.71}, "amorphous HfO₂": {"valence": -0.08, "conduction": 5.24}}, "r²SCAN": {"amorphous InGa₃Zn₂O₈": {"valence": 0.0, "conduction": 1.71}, "amorphous HfO₂": {"valence": -0.06, "conduction": 4.38}}}, "lowest held charges as the Fermi level rises through the gap of amorphous InGa₃Zn₂O₈": {"HSE06": ["+1"], "HISS": ["+1"], "TASK": ["+1"], "r²SCAN": ["+1"]}, "charge_transition_levels": [{"charges": "+1/0", "eV": {"HSE06": 3.71, "HISS": 3.93, "TASK": 3.25}, "against amorphous InGa₃Zn₂O₈": {"over the conduction edge": ["HSE06", "HISS", "TASK"]}, "in_HSE06": {"both_charges_can_be_the_lowest": true, "mass_weighted_distortion_angstrom_root_u": 5.8, "note": "The two charges differ in their bonds, so the distortion and any relaxation energy include that rebonding, which may have a barrier.", "from the edges of amorphous InGa₃Zn₂O₈, eV": {"over_valence": 3.71, "under_conduction": -0.85}, "from the edges of amorphous HfO₂, eV": {"over_valence": 3.63, "under_conduction": 1.93}, "at the fixed atoms of charge 0": {"vertical_level_eV": 2.16, "relaxation_energy_eV": 1.54}}}], "charge_states": [{"charge": "+1", "formation_energy_eV": {"HSE06": -5.97, "HISS": -6.72, "r²SCAN": -5.0}, "in_HSE06": {"net_spin_moment_mu_B": 0, "atoms": [{"atom": "Ti261", "bonds_angstrom": {"O207": 1.765, "O233": 1.787, "O62": 1.852, "O75": 1.893}, "bond_angles_degrees": [99.1, 99.7, 109.0, 111.5, 113.1, 122.7], "iao_charge": 1.53}, {"atom": "Ga40", "bonds_angstrom": {"O68": 1.806, "O134": 1.821, "O77": 1.889, "O122": 2.016}, "bond_angles_degrees": [86.6, 98.2, 105.5, 109.3, 127.3, 128.5], "iao_charge": 1.1, "iao_charge_in_the_clean_stack": 1.1}, {"atom": "O123", "bonds_angstrom": {"Ga16": 1.795, "Ga22": 1.83, "In38": 2.296}, "bond_angles_degrees": [98.9, 125.3, 135.2], "iao_charge": -0.8, "iao_charge_in_the_clean_stack": -0.78}, {"atom": "Zn44", "bonds_angstrom": {"O110": 2.016, "O230": 2.041, "O186": 2.079, "O67": 2.097}, "bond_angles_degrees": [73.9, 79.3, 84.8, 86.1, 120.1, 161.5], "iao_charge": 1.53, "iao_charge_in_the_clean_stack": 1.52}, {"atom": "O231", "bonds_angstrom": {"Ga10": 2.036, "In24": 2.134, "In32": 2.177}, "bond_angles_degrees": [99.8, 106.5, 106.6], "iao_charge": -0.86, "iao_charge_in_the_clean_stack": -0.94}, {"atom": "O67", "bonds_angstrom": {"Hf152": 2.027, "Zn44": 2.097, "Zn53": 2.119, "Hf155": 2.262}, "bond_angles_degrees": [86.7, 88.1, 100.0, 107.0, 126.7, 149.6], "iao_charge": -1.01, "iao_charge_in_the_clean_stack": -0.92}, {"atom": "Hf141", "bonds_angstrom": {"O189": 2.053, "O126": 2.069, "O135": 2.074, "O94": 2.091, "O208": 2.093, "O184": 2.122}, "iao_charge": 1.53, "iao_charge_in_the_clean_stack": 1.54}, {"atom": "Hf145", "bonds_angstrom": {"O184": 2.018, "O219": 2.021, "O225": 2.032, "O204": 2.073, "O258": 2.146, "O224": 2.268}, "iao_charge": 1.54, "iao_charge_in_the_clean_stack": 1.54}], "new_bonds_angstrom": {"Ga10–O231": 2.04, "Ga35–O186": 2.09, "Zn44–O67": 2.1, "O62–Ti261": 1.85, "O67–Hf155": 2.26, "O75–Ti261": 1.89, "Hf152–O184": 2.26, "O207–Ti261": 1.77, "O233–Ti261": 1.79}, "broken_bonds_angstrom": {"Ga40–O123": 2.64, "Zn44–O231": 2.46, "O67–Hf141": 3.02, "O67–Hf145": 4.1, "Hf153–O184": 3.61}, "largest_move_of_a_host_atom_angstrom": {"within 5 Å": 0.74, "beyond": 1.34}, "localised_orbitals": [{"eV": 4.94, "spin": "both", "filling": 0.0, "share_on_the_near_atoms": 0.74, "largest_shares": {"Ti261": 0.55}}, {"eV": 5.09, "spin": "both", "filling": 0.0, "share_on_the_near_atoms": 0.7, "largest_shares": {"Ti261": 0.53}}, {"eV": 5.62, "spin": "both", "filling": 0.0, "share_on_the_near_atoms": 0.37, "largest_shares": {"Ti261": 0.21, "Hf169": 0.07, "O207": 0.04}}], "included_correction_for_periodic_images_eV": -0.03, "near_atoms_angstrom": {"Ti261": [-0.12, -0.25, 0.13], "O207": [0.01, 0.56, -1.44], "O75": [-0.95, 0.82, 1.45], "O62": [1.44, -1.2, 0.44], "O233": [-1.27, -1.61, 0.07], "O238": [2.21, 1.51, 0.19], "O61": [-1.14, 2.79, -0.11], "O203": [-0.34, -1.58, 2.54], "Ga35": [2.77, 0.15, 1.45], "Hf149": [2.21, 1.3, -1.84], "O234": [1.46, 0.6, 2.8], "O192": [-3.12, 0.02, -0.89], "Ga27": [-0.47, 2.77, 1.66], "Ga6": [-0.35, 0.17, 3.28], "In32": [-3.08, 0.34, 1.43], "O111": [-1.72, -1.38, -2.61], "O244": [2.37, -0.63, -2.43], "Ga10": [-1.61, -2.69, 1.76], "In38": [1.44, -2.74, 2.13], "Hf152": [-2.87, -2.2, -1.15], "O186": [3.89, -0.68, -0.1], "O231": [-3.4, -1.75, 1.96], "O134": [3.23, -1.53, 2.45], "O224": [-1.52, -3.78, -1.92], "O230": [-5.09, 0.33, 0.91], "O67": [-4.84, -1.9, -0.76], "O123": [1.29, -2.75, 4.43], "Hf155": [-5.28, 0.27, -1.22], "O225": [-2.16, 4.93, -0.85], "O94": [4.0, -3.45, -1.87], "Zn44": [5.29, -1.61, 1.13], "In24": [-3.75, -1.54, 4.06], "Ga40": [3.67, -1.61, 4.22], "O184": [-3.98, -3.43, -2.68], "Ga16": [0.84, -1.54, 5.68], "O189": [5.16, -0.78, -2.96], "O208": [3.35, -2.35, -4.43], "O258": [-1.38, 4.92, -3.29], "O122": [2.67, -0.87, 5.8], "O110": [5.31, -3.61, 1.3], "Hf145": [-3.16, -5.26, -2.42], "Ga22": [1.52, -4.54, 4.72], "O77": [5.28, -0.63, 4.14], "Zn53": [-5.49, -3.91, -0.61], "Hf141": [5.16, -2.77, -3.47], "O219": [-4.21, 4.35, -3.44], "O135": [-4.68, -1.92, -4.96], "O68": [3.93, -3.1, 5.21], "O204": [-4.81, 5.4, -1.21], "O126": [4.78, -4.57, -4.41]}}, "higher_forms_without_the_electronic_search": {"HSE06": [{"eV_higher": 0.04, "net_spin_moment_mu_B": 0, "new_bonds_angstrom": {"Ga27–O234": 2.28, "Zn54–O96": 2.08, "O62–Ti261": 1.95, "O75–Ti261": 1.94, "O203–Ti261": 2.48, "O207–Ti261": 1.76, "O233–Ti261": 1.84, "O234–Ti261": 2.06}, "broken_bonds_angstrom": {"Zn54–O234": 3.2, "Hf151–O207": 3.16}}], "r²SCAN": [{"eV_higher": 0.06, "net_spin_moment_mu_B": 0, "new_bonds_angstrom": {"Ga27–O234": 2.3, "Zn54–O96": 2.07, "O62–Ti261": 1.96, "O75–Ti261": 1.94, "O203–Ti261": 2.48, "O207–Ti261": 1.78, "O233–Ti261": 1.85, "O234–Ti261": 2.08}, "broken_bonds_angstrom": {"Zn54–O234": 3.21, "Hf151–O207": 3.14}}, {"eV_higher": 0.18, "net_spin_moment_mu_B": 0, "new_bonds_angstrom": {"Ga10–O231": 2.14, "Ga35–O186": 2.0, "Zn44–O67": 2.05, "Zn54–O96": 2.06, "O62–Ti261": 1.88, "O67–Hf155": 2.3, "O75–Ti261": 1.98, "Hf152–O184": 2.3, "O203–Ti261": 2.54, "O207–Ti261": 1.78, "O233–Ti261": 1.91, "O234–Ti261": 2.02}, "broken_bonds_angstrom": {"Ga35–O62": 2.65, "In38–O98": 2.8, "Ga40–O123": 2.86, "Zn44–O134": 2.73, "Zn54–O234": 3.24, "O67–Hf141": 3.01, "O67–Hf145": 4.07, "Hf151–O207": 3.17, "Hf153–O184": 3.54}}, {"eV_higher": 0.4, "net_spin_moment_mu_B": 0, "new_bonds_angstrom": {"In32–O233": 2.25, "O62–Ti261": 1.85, "O75–Ti261": 1.87, "O111–Ti261": 2.26, "O207–Ti261": 1.8, "O233–Ti261": 1.97}, "broken_bonds_angstrom": {"In32–O75": 2.74, "Ga35–O62": 2.44}}, {"eV_higher": 0.98, "net_spin_moment_mu_B": 0, "new_bonds_angstrom": {"Zn49–O215": 2.23, "O62–Ti261": 1.94, "O86–Ti261": 1.94, "O111–Ti261": 2.12, "O207–Ti261": 1.78, "O233–Ti261": 1.84}, "broken_bonds_angstrom": {"Zn49–O98": 3.11, "O86–Hf148": 3.2}}]}}, {"charge": "0", "formation_energy_eV": {"HSE06": -2.26, "HISS": -2.79}, "in_HSE06": {"net_spin_moment_mu_B": 1, "atoms": [{"atom": "Ti261", "bonds_angstrom": {"O207": 1.864, "O62": 1.949, "O75": 1.998, "O233": 2.034, "O238": 2.478}, "iao_charge": 1.42}, {"atom": "In38", "bonds_angstrom": {"O203": 2.145, "O134": 2.16, "O133": 2.187, "O228": 2.21, "O62": 2.226, "O123": 2.317}, "iao_charge": 1.22, "iao_charge_in_the_clean_stack": 1.2}, {"atom": "O98", "bonds_angstrom": {"Zn49": 2.075, "Hf148": 2.151, "Hf169": 2.162}, "bond_angles_degrees": [90.9, 112.3, 139.4], "iao_charge": -0.98, "iao_charge_in_the_clean_stack": -0.99}, {"atom": "Zn44", "bonds_angstrom": {"O110": 2.045, "O230": 2.049, "O186": 2.081, "O67": 2.103, "O231": 2.205}, "iao_charge": 1.53, "iao_charge_in_the_clean_stack": 1.52}, {"atom": "O134", "bonds_angstrom": {"Ga40": 1.811, "Ga35": 1.995, "In38": 2.16}, "bond_angles_degrees": [100.3, 107.8, 125.9], "iao_charge": -0.81, "iao_charge_in_the_clean_stack": -0.85}, {"atom": "O67", "bonds_angstrom": {"Hf152": 2.037, "Zn44": 2.103, "Zn53": 2.123, "Hf155": 2.28}, "bond_angles_degrees": [85.2, 88.5, 102.4, 107.0, 122.3, 148.5], "iao_charge": -1.01, "iao_charge_in_the_clean_stack": -0.92}, {"atom": "Hf141", "bonds_angstrom": {"O189": 2.054, "O94": 2.072, "O126": 2.082, "O135": 2.087, "O184": 2.099, "O208": 2.118}, "iao_charge": 1.52, "iao_charge_in_the_clean_stack": 1.54}, {"atom": "Hf145", "bonds_angstrom": {"O184": 2.004, "O219": 2.02, "O225": 2.037, "O204": 2.075, "O258": 2.155, "O224": 2.288}, "iao_charge": 1.53, "iao_charge_in_the_clean_stack": 1.54}], "new_bonds_angstrom": {"Ga10–O231": 2.19, "Ga35–O186": 2.05, "Zn44–O67": 2.1, "O62–Ti261": 1.95, "O67–Hf155": 2.28, "O75–Ti261": 2.0, "Hf152–O184": 2.38, "O207–Ti261": 1.86, "O233–Ti261": 2.03, "O238–Ti261": 2.48}, "broken_bonds_angstrom": {"In38–O98": 2.58, "Zn44–O134": 2.59, "O67–Hf141": 2.95, "O67–Hf145": 4.06, "Hf153–O184": 3.54}, "largest_move_of_a_host_atom_angstrom": {"within 5 Å": 0.73, "beyond": 1.31}, "hirshfeld_spins": {"Ti261": 0.87}, "hyperfine_couplings_MHz": [{"atom": "In32", "isotope": "In-115", "isotropic": 270.3, "principal_values": [267.0, 267.6, 276.3]}, {"atom": "Ti261", "isotope": "Ti-47", "isotropic": 32.4, "principal_values": [14.5, 18.7, 64.0]}, {"atom": "O233", "isotope": "O-17", "isotropic": 4.1, "principal_values": [0.5, 5.5, 6.2]}, {"atom": "O75", "isotope": "O-17", "isotropic": 2.2, "principal_values": [-1.6, 3.9, 4.3]}], "localised_orbitals": [{"eV": 2.51, "spin": "up", "filling": 1.0, "share_on_the_near_atoms": 0.96, "largest_shares": {"Ti261": 0.78}}, {"eV": 5.68, "spin": "up", "filling": 0.0, "share_on_the_near_atoms": 0.66, "largest_shares": {"Ti261": 0.46}}], "included_correction_for_periodic_images_eV": -0.04, "near_atoms_angstrom": {"Ti261": [0.0, 0.0, 0.0], "O207": [-0.04, 0.83, -1.67], "O62": [1.4, -1.28, 0.47], "O75": [-0.93, 0.86, 1.55], "O233": [-1.46, -1.39, 0.28], "O238": [2.05, 1.39, 0.16], "O61": [-1.16, 2.77, -0.08], "Ga35": [2.75, 0.07, 1.45], "Hf149": [2.16, 1.34, -1.9], "O203": [-0.38, -1.66, 2.72], "Ga27": [-0.48, 2.74, 1.7], "O234": [1.5, 0.55, 2.86], "O192": [-3.13, 0.08, -1.0], "O111": [-1.59, -1.34, -2.56], "Ga6": [-0.33, 0.14, 3.28], "In32": [-2.98, 0.25, 1.41], "O244": [2.35, -0.62, -2.4], "Hf169": [2.67, -2.07, -0.97], "Hf152": [-2.78, -2.14, -1.11], "In38": [1.39, -2.73, 2.15], "O186": [3.91, -0.73, -0.04], "O133": [-0.15, -3.99, 1.24], "O134": [3.19, -1.59, 2.47], "O224": [-1.49, -3.74, -1.9], "O231": [-3.6, -1.82, 2.0], "O98": [2.61, -3.9, 0.19], "O230": [-5.0, 0.33, 0.85], "O67": [-4.78, -1.89, -0.8], "Hf155": [-5.26, 0.29, -1.26], "O123": [1.37, -2.75, 4.47], "O225": [-2.15, 4.92, -0.86], "O94": [4.02, -3.42, -1.86], "Zn44": [5.4, -1.61, 1.11], "Hf148": [2.25, -5.05, -1.58], "Ga40": [3.6, -1.67, 4.24], "O184": [-3.94, -3.42, -2.74], "O228": [2.28, -4.62, 2.9], "O189": [5.15, -0.74, -2.98], "O208": [3.37, -2.33, -4.44], "O258": [-1.34, 4.99, -3.3], "Zn49": [3.77, -4.92, 1.58], "O110": [5.3, -3.64, 1.3], "Hf145": [-3.15, -5.23, -2.42], "Zn53": [-5.47, -3.89, -0.61], "Hf141": [5.19, -2.75, -3.43], "O219": [-4.18, 4.37, -3.45], "O135": [-4.68, -1.89, -4.97], "O204": [-4.82, 5.42, -1.24], "O126": [4.8, -4.54, -4.42]}}}], "charges_tried_and_not_held": {"HSE06": {"−1": "an electron lay in the stack's own empty states, wholly or in part"}, "r²SCAN": {"0": "an electron lay in the stack's own empty states, wholly or in part"}}, "agreement_of_the_functionals": {"formation_energies_of_one_sign": "2 of 2"}, "run_times": ["r²SCAN relaxation in our DFT code (260 atoms): 227 s on 16 vCPUs (AMD EPYC).", "search of the defect's forms with the learned potential PET-MAD, 2 runs (260 atoms): 443 to 446 s each on 16 vCPUs (AMD EPYC).", "r²SCAN single point with a search for lower states in our DFT code (260 atoms): 201 s on 32 vCPUs (AMD EPYC).", "r²SCAN rough single points on the proposed forms in our DFT code, 6 runs (260 atoms): 154 to 307 s each on 16 vCPUs (AMD EPYC 9755, Intel Xeon 6975P-C).", "r²SCAN relaxation in our DFT code, 16 runs (260 atoms): 15 to 31 s each on one H100.", "relaxations with a learned potential, and not DFT, 2 runs (260 atoms): 17 to 25 s each on one shared H100.", "r²SCAN single point with a search for lower states in our DFT code, 2 runs (260 atoms): 19 to 34 s each on one H100.", "HSE06 relaxation in our DFT code (260 atoms): 405 s on 32 vCPUs (AMD EPYC).", "HSE06 single point with a search for lower states in our DFT code (260 atoms): 1,134 s on 32 vCPUs (AMD EPYC).", "HSE06 relaxation in our DFT code, 6 runs (260 to 520 atoms): 24 to 374 s each on one H100.", "HSE06 single point with a search for lower states in our DFT code, 3 runs (260 atoms): 64 to 132 s each on one H100.", "HISS single point with a search for lower states in our DFT code, 2 runs (260 atoms): 91 to 153 s each on one H100.", "HISS single point with a search for lower states in our DFT code (260 atoms): 1,857 s on 32 vCPUs (Intel Xeon).", "TASK single point with a search for lower states in our DFT code, 2 runs (260 atoms): 22 to 40 s each on one H100.", "TASK single point with a search for lower states in our DFT code (260 atoms): 219 s on 32 vCPUs (AMD EPYC).", "HSE06 relaxation in our DFT code (520 atoms): 54 s on one H200."]}